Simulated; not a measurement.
{"formula": "AcCl3", "space_group": "P6_3/m", "property": "point defect", "of": {"defect": "interstitial Ac"}, "method": {"name": "HSE06 supercell at one k-point, with the atoms held where r²SCAN+rVV10 left them after a search in PBEsol, and corrected for its size", "program": "VASP 6.6.1, with our DFT code for the band gap and the permittivities, and pydefect 0.10.1 for the correction", "known_error": "This sort of defect wasn't checked systematically, but donors' levels deeper than 0.1 eV were 0.3 eV from measured ones on average, and anion vacancies' 0.5 eV."}, "notes": ["Charges from +3 to −1 were calculated, in a supercell of 48 atoms whose images lie 11.9 Å apart. There, at one mean-value k-point, away from Γ, VASP relaxed 14 defect structures with PBEsol, and then, with r²SCAN+rVV10, the best at each charge that the defect held. A relaxation stops, often at its first step in the second functional, once it is predicted to gain under 4 meV more in the first or 8 meV in the second, and that gain is counted. One that runs out of steps may have up to 50 meV left. The size correction (after Kumagai and Oba) uses a static permittivity of 7.0 to 9.3 by axis.", "Each charge's spin was chosen at a k-point that splits degenerate levels, and in PBEsol unless another came close there, so a higher one may be the true one. Only the nearest neighbours are listed, so longer bonds may be left out.", "The remaining notes are on the crystal's structure and ground state.", "The gap of a halide in r²SCAN+rVV10 is typically 25 to 35% too narrow, by our tests."], "caution": "Some of these results are doubtful; see the notes after them.", "structure": {"cell": {"a": 7.615, "c": 4.553}, "sites": [["Ac", "2c", "1/3", "2/3", 0.25], ["Cl", "6h", 0.3861, 0.0867, 0.25]], "relaxed_in": "r²SCAN+rVV10", "starting_structure": "a measured one from the Crystallography Open Database"}, "values": {"host_band_gap_eV": 6.37, "stable_charges": [3, 1, 0, -1], "further_charges_may_be_stable": true, "transition_levels": [{"charges": "+3/+1", "above_valence_band_eV": 5.16, "below_conduction_band_eV": 1.21}, {"charges": "+1/0", "above_valence_band_eV": 5.93, "below_conduction_band_eV": 0.44}, {"charges": "0/-1", "above_valence_band_eV": 6.27, "below_conduction_band_eV": 0.1}]}, "ground_state": {"method": "r²SCAN+rVV10", "program": "our DFT code", "energy_above_hull_meV_per_atom": 0, "magnetic_order": "none"}, "notes_on_the_results": {"notes": ["VASP then ran HSE06 on five of the defect's structures and on the perfect cell, with the atoms held. Those are the states that were stable in r²SCAN or might become so, and the hybrid hasn't tested any other charge. The valence-band top is the perfect cell's highest level, moved by r²SCAN's step from its k-point to the true top, and the gap of 6.4 eV is HSE06's by our DFT code. These values leave out spin–orbit coupling, which narrows the ground state's gap by 0.05 eV.", "As the Fermi level rises through the gap, the defect's charge goes from +3 to +1, then 0, then −1. (+3/+1) lies 5.16 eV above the valence-band top and 1.21 eV below the conduction-band bottom. It takes more than one electron at once, but there the charge +2 lies 0.01 eV higher, so near that a negative U isn't shown. (+1/0) lies 5.93 eV above the valence-band top and 0.44 eV below the conduction-band bottom. (0/−1) lies 6.27 eV above the valence-band top and 0.10 eV below the conduction-band bottom.", "Counting from the valence-band top, the study from r²SCAN+rVV10's energies, in the same gap, has (+3/+2) at 5.07 eV; (+2/+1) at 5.22 eV; (+1/0) at 5.89 eV; (0/−1) at 6.24 eV.", "At a charge of +3, it has 9 Cl at 2.90 to 3.20 Å. At a charge of +1, with two unpaired electrons and 68% of the atoms' spin on one Ac, it has 6 Cl at 3.00 Å. At a charge of 0, with one unpaired electron and 60% of the atoms' spin on one Ac, it has 6 Cl at 3.02 Å. At a charge of −1, it has 6 Cl at 3.03 Å.", "The level (0/−1) lies so near the conduction-band bottom that the charge −1 may not be stable. HSE06 often makes so wide a gap too narrow, by a few tenths of an eV or, in the widest, by over 2 eV, so levels may lie further from one edge or both than is given, and one just inside the true gap may be missed.", "The remaining notes are on the crystal's structure and ground state.", "Learned potentials relaxed some other structures of this formula and put them higher, and DFT didn't calculate them, so one may still be lower."]}, "run_times": {"this_property": ["Our DFT code, r²SCAN single point, 2 runs (8 atoms): 4 s (45 k-points) and 9 s (200 k-points) on 4 vCPUs (AMD EPYC).", "Our DFT code, r²SCAN single point with band energies, 3 runs (8 atoms): from 4 s (45 k-points, bands at 11 k-points) to 10 s (112 k-points, bands at 4 k-points) on 4 vCPUs (AMD EPYC), summing to 23 s.", "Our DFT code, HSE06 single point with band energies (8 atoms, 36 k-points, bands at 1 k-point): 40 s on 16 vCPUs (AMD EPYC).", "Our DFT code, r²SCAN DFPT Γ-point phonons, permittivity and Born charges with their ground state (8 atoms, 45 k-points, 96-point k-mesh for the field's response in a reduced basis, 640-point k-mesh for the sum of the electric susceptibility): 2.0 min on 16 vCPUs (AMD EPYC).", "pydefect, finite-size charge corrections, 21 runs: 2 to 3 s each on 4 vCPUs (Intel Xeon), summing to 46 s.", "Its runs, timed or not, include those on the perfect crystal, and the semilocal search for the defect's structures."]}}